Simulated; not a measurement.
{"formula": "Y3Pd5", "space_group": "Cmcm", "property": "plasma frequency and Fermi velocity", "method": {"name": "r²SCAN", "program": "The DFT code and BoltzTraP2 26.3.1", "known_error": "In our tests on 28 metals, its plasma frequencies missed the measured ones by 13% in the median and were mostly too high, most of all in the magnets Fe and FeSn, at 1.7 and 2.6 times the measured."}, "notes": ["BoltzTraP2 interpolated the bands from 800 irreducible k-points. The sums over the Fermi surface are at 300 K, without spin–orbit coupling. The plasma frequency is Drude's, unscreened. All electrons are taken to have one mean free path λ, which isn't calculated. Correlations that make electrons heavier are left out."], "structure": {"cell": {"a": 9.173, "b": 7.137, "c": 9.598}, "sites": [["Y", "4c", 0, 0.1212, 0.25], ["Y", "8e", 0.2975, 0, 0], ["Pd", "4c", 0, 0.5199, 0.25], ["Pd", "8f", 0, 0.1865, 0.548], ["Pd", "8g", 0.2221, 0.7806, 0.25]], "relaxed_in": "r²SCAN", "starting_structure": "a calculated one from the Open Quantum Materials Database"}, "values": {"plasma_frequency_eV": 3.4, "rms_fermi_velocity_1e5_m_per_s": 5.09, "resistivity_times_mean_free_path_1e-16_ohm_m2": 22.9, "lowest_plasma_frequency_eV": 3.0, "highest_plasma_frequency_eV": 3.8, "resistivity_times_mean_free_path_along_best_axis_1e-16_ohm_m2": 18.9, "resistivity_times_mean_free_path_along_worst_axis_1e-16_ohm_m2": 28.1}, "ground_state": {"method": "r²SCAN", "program": "dft", "energy_above_hull_meV_per_atom": 0, "magnetic_order": "none"}, "notes_on_the_results": {"notes": ["The plasma frequency is 3.80 eV along c, 3.36 along a and 3.00 along b, with a root mean square of 3.40.", "The resistivity times λ is 18.9 × 10⁻¹⁶ Ω m² along c, 23.7 along a and 28.1 along b, with a harmonic mean of 22.9."]}, "run_times": {"this_property": ["r²SCAN single point with band energies, 8 runs (16 atoms, 144 k-points): from 10 s (bands at 52 k-points) to 42 s (bands at 400 k-points) on 16 vCPUs (AMD EPYC), summing to 3.6 min.", "BoltzTraP2, band interpolation and Boltzmann transport, 4 runs (16 atoms): from 2 s (6 bands, 52 irreducible k-points) to 5 s (7 bands, 800 irreducible k-points) on 4 vCPUs (AMD EPYC), summing to 12 s.", "Together these used 58 vCPU-minutes."]}}